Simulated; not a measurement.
{"subject": "Diffusion of As along the coincidence interface of Ru(0001) with Ti-terminated TiN(111)", "series": ["Solutes and the host's own atoms diffusing along the coincidence interface of Ru(0001) with Ti-terminated TiN(111), in which the moving element changes", "Diffusion of As along interfaces of Ru (hcp), in which the liner or cap changes"], "method": "Plane-wave PAW r²SCAN, at a cutoff of 510 eV, with no spin–orbit coupling, zero-point energy, tunnelling or entropy. The periodic cell has 187 sites and one defect, 10.8 Å from its images. Its size is fixed, as are the atoms at its second interface, 12.9 Å away through the Ru and 9.5 Å on the other side. The perfect crystal's cell has 96 sites, and meshes that are about as dense. A learned potential proposed the defect's forms and the hops between them, some of several atoms at once, from 4.5 Å into the Ru, where heights are negative, to 1.0 Å beyond the interface. The guest wasn't tried on the sites of the TiN or inside that, where it may lie lower. An optimiser of ours then relaxed on r²SCAN's forces the forms that might be lowest, and the forms and saddles of the lowest routes, aiming at 0.03 eV/Å, on 4 k-points and with a Gaussian smearing of 0.25 eV. Those runs had no spin. It passed by those of the host's hops that the potential, corrected by the case's DFT results, put about 0.3 eV or more under their route's top. Hops in which atoms pass from site to site in a ring round the cell were left out. Each relaxed hop was traced from end to end, in steps that move no atom by more than about 1 Å, so a short one may have no points but its ends and its top. No frequencies were calculated. Each energy is a single point on 25 k-points, with a search for lower electronic states, extrapolated from a smearing of 0.15 eV. There the program solves a few k-points and interpolates to the rest, and the search's trials take a coarser mesh. The other methods are such single points on r²SCAN's deciding structures, on 25 k-points, scaled to their own volume of Ru: PBEsol (480 eV, lengths × 0.9954) and RPBE (480 eV, lengths × 1.0116). Lengths, charges and moments are r²SCAN's. A route is a chain of hops that carries As on without end, at least partly along the named direction, and its migration barrier is its highest point over that defect's lowest form. A guest and its vacancy or extra atom travel together, within about half the cell's width, so routes on which they part are left out. Each activation energy counts from the lowest state in its own cell, so where the interface binds the mover it can have a higher one than the crystal and still carry more. An activation energy adds the cost of forming that defect from the lowest state of As in the same cell, with the host's atoms taken from or given to the perfect crystal.", "known_errors": "In random cases without a gap, a second search, twice as hard and on another potential, changed the easiest direction's value by 0.03 eV on average (2% of the mean value), and by over 0.1 eV in 4 of 32, and the other direction's by 0.02 eV on average (1% of the mean value), and by over 0.1 eV in 3 of 32. In tests, mostly of metals' grain boundaries, a new search in a cell of about twice the area changed the easiest direction's value by 0.15 eV on average (8% of the mean value), and by over 0.1 eV in 7 of 12, and the other direction's by 0.13 eV on average (6% of the mean value), and by over 0.1 eV in 3 of 11. One ordered boundary or interface at 0 K isn't a real one, which is more disordered and has many routes.", "lab_check": "This sort missed its lab check, of activation energies along wires' interfaces. Differences between liners or caps were off by 0.39 eV, or 128% of their measured size. Real liners and caps are often amorphous, and ours are crystals.", "clean_interface": {"method": "r²SCAN", "surface_cells_of_wire_and_partner": [16, 13], "angle_between_their_shortest_lattice_vectors_deg": 13.9, "wire_strain_percent": 0, "partner_principal_strains_percent": [0.3, 0.3], "wire_thickness_A": 12.9, "partner_thickness_A": 9.5, "wire_atoms_in_a_full_layer": 16, "wire_atoms_added_at_the_interface": 0, "wires_outer_layers": [{"atoms": 16, "spacing_from_the_partners_first_layer_A": 2.24}], "pairs_across_the_interface": {"Ru-N": {"shortest_A": 3.45}, "Ru-Ti": {"shortest_A": 2.41, "within_3.67_A": {"pairs_per_nm2": 53.3, "mean_A": 2.99}}}, "work_of_separation_J_m2": 5.19, "work_of_parting_one_layer_within_the_wire_J_m2": 4.95, "found_by": "learned potentials' searches over translations and the number of the wire's atoms, with the lowest forms relaxed in r²SCAN. The orientation and termination were chosen, and the interface was kept sharp."}, "in_the_perfect_crystal": [{"defect": "As on a site", "searched": {"PET-MAD": {"starts": 5, "forms": 1}, "r²SCAN": {"forms": 1}}, "forms": [{"form": "A", "As": {"neighbours_A": {"Ru": [2.66, 2.66, 2.66, 2.66, 2.66, 2.67, 2.73, 2.74, 2.74, 2.74, 2.74, 2.74]}, "next_atom_beyond_those_A": 3.78, "Voronoi_volume_A3": 13.9, "from_the_nearest_Ru_site_A": 0.0, "Bader_charge_e": -0.15}, "over_the_lowest_form_eV": {"r²SCAN": 0.0}}], "lowest_form_over_the_lowest_state_of_As_here_eV": {"r²SCAN": 0.0, "PBEsol": 0.0, "RPBE": 0.0}}, {"defect": "As in place of Ru, with one Ru vacancy", "searched": {"PET-MAD": {"starts": 40, "forms": 11, "paths": 30}, "r²SCAN": {"forms": 2, "paths": 3, "further_tops_looked_at": 1}}, "forms": [{"form": "A", "As": {"neighbours_A": {"Ru": [2.6, 2.6, 2.63, 2.63, 2.72, 2.73, 2.74, 2.75, 2.75, 2.81, 2.81]}, "next_atom_beyond_those_A": 3.7, "Voronoi_volume_A3": 15.2, "from_the_nearest_Ru_site_A": 0.13, "Bader_charge_e": -0.17}, "emptiest_Ru_site_before_it_was_emptied": {"neighbours_A": {"Ru": [2.64, 2.64, 2.64, 2.64, 2.64, 2.64, 2.7, 2.7, 2.7, 2.7, 2.7, 2.7]}, "next_atom_beyond_those_A": 3.78, "Voronoi_volume_A3": 13.5}, "nearest_atom_to_that_site_now_A": 2.51, "As_to_that_A": 2.51, "over_the_lowest_form_eV": {"r²SCAN": 0.0}}], "lowest_form_over_the_lowest_state_of_As_here_eV": {"r²SCAN": 2.22, "PBEsol": 2.45, "RPBE": 2.1}, "main_hops": [{"hop": 1, "between_forms": ["A", "A"], "atoms_that_move_A": [["As", 2.38]], "As_at_the_top": {"neighbours_A": {"Ru": [2.39, 2.39, 2.39, 2.39]}, "next_atom_beyond_those_A": 3.01, "Voronoi_volume_A3": 17.1, "Bader_charge_e": 0.04}, "top_over_its_two_ends_eV": {"r²SCAN": [0.39, 0.39]}, "top_over_the_lowest_form_eV": {"r²SCAN": 0.39}}, {"hop": 2, "between_forms": ["A", "A"], "atoms_that_move_A": [["Ru", 2.69]], "Ru_at_the_top": {"neighbours_A": {"As": [2.36], "Ru": [2.44, 2.54, 2.55, 2.76, 2.76, 2.96, 2.97]}, "next_atom_beyond_those_A": 3.39, "Voronoi_volume_A3": 17.0, "Bader_charge_e": 0.04}, "top_over_its_two_ends_eV": {"r²SCAN": [1.95, 1.95]}, "top_over_the_lowest_form_eV": {"r²SCAN": 1.95}}], "lowest_route_in_any_direction": {"hops_in_a_repeat": 5, "repeat_A": 2.7, "highest_hop": 2, "migration_barrier_eV": {"r²SCAN": 1.95, "PBEsol": 2.03, "RPBE": 1.8}}}, {"defect": "As as an interstitial, or on a site beside an interstitial Ru atom", "not_calculated": "The learned potential put this defect's forms, and any routes that it found, over 1 eV above another's."}], "at_the_interface": [{"defect": "As on a site", "searched": {"PET-MAD": {"starts": 28, "forms": 12}, "r²SCAN": {"forms": 4}}, "forms": [{"form": "A", "As": {"height_A": -1.37, "neighbours_A": {"Ru": [2.47, 2.5, 2.56, 2.67, 2.71, 2.74, 2.75, 2.77, 2.83], "Ti": [2.49]}, "next_atom_beyond_those_A": 3.56, "Voronoi_volume_A3": 14.1, "from_the_nearest_Ru_site_A": 0.17, "Bader_charge_e": -0.39}, "over_the_lowest_form_eV": {"r²SCAN": 0.0}}], "lowest_form_over_the_lowest_state_of_As_here_eV": {"r²SCAN": 0.0, "PBEsol": 0.0, "RPBE": 0.0}}, {"defect": "As in place of Ru, with one Ru vacancy", "searched": {"PET-MAD": {"starts": 292, "forms": 264, "paths": 322}, "r²SCAN": {"forms": 19, "paths": 11, "further_tops_looked_at": 9}}, "forms": [{"form": "A", "As": {"height_A": -1.31, "neighbours_A": {"Ru": [2.44, 2.56, 2.6, 2.62, 2.63, 2.71, 2.91, 3.06], "Ti": [2.5]}, "next_atom_beyond_those_A": 3.31, "Voronoi_volume_A3": 15.4, "from_the_nearest_Ru_site_A": 0.22, "Bader_charge_e": -0.47}, "emptiest_Ru_site_before_it_was_emptied": {"height_A": -1.21, "neighbours_A": {"Ti": [2.41], "Ru": [2.59, 2.59, 2.63, 2.67, 2.67, 2.68, 2.68, 2.69, 2.75]}, "next_atom_beyond_those_A": 3.48, "Voronoi_volume_A3": 14.1}, "nearest_atom_to_that_site_now_A": 2.22, "As_to_that_A": 2.52, "over_the_lowest_form_eV": {"r²SCAN": 0.0}}, {"form": "B", "As": {"height_A": -1.33, "neighbours_A": {"Ru": [2.47, 2.52, 2.59, 2.65, 2.66, 2.76, 2.78, 2.92], "Ti": [2.5]}, "next_atom_beyond_those_A": 3.51, "Voronoi_volume_A3": 15.5, "from_the_nearest_Ru_site_A": 0.2, "Bader_charge_e": -0.45}, "emptiest_Ru_site_before_it_was_emptied": {"height_A": -1.21, "neighbours_A": {"Ti": [2.41], "Ru": [2.59, 2.59, 2.63, 2.67, 2.67, 2.68, 2.68, 2.69, 2.75]}, "next_atom_beyond_those_A": 3.48, "Voronoi_volume_A3": 14.1}, "nearest_atom_to_that_site_now_A": 2.23, "As_to_that_A": 2.52, "over_the_lowest_form_eV": {"r²SCAN": 0.04}}, {"form": "C", "As": {"height_A": -1.1, "neighbours_A": {"Ru": [2.61, 2.62, 2.62, 2.63, 2.79, 2.82, 2.89, 2.97], "Ti": [2.71, 2.74, 2.89]}, "next_atom_beyond_those_A": 3.61, "Voronoi_volume_A3": 15.6, "from_the_nearest_Ru_site_A": 0.12, "Bader_charge_e": -0.66}, "emptiest_Ru_site_before_it_was_emptied": {"height_A": -1.11, "neighbours_A": {"Ti": [2.45, 3.07, 3.12], "Ru": [2.62, 2.66, 2.67, 2.67, 2.69, 2.7, 2.72, 2.74, 2.79]}, "next_atom_beyond_those_A": 3.69, "Voronoi_volume_A3": 14.2}, "nearest_atom_to_that_site_now_A": 2.31, "As_to_that_A": 2.62, "over_the_lowest_form_eV": {"r²SCAN": 0.66}}, {"form": "D", "As": {"height_A": -1.1, "neighbours_A": {"Ru": [2.63, 2.64, 2.65, 2.67, 2.73, 2.75, 2.79, 2.94], "Ti": [2.67, 2.74, 3.02]}, "next_atom_beyond_those_A": 3.66, "Voronoi_volume_A3": 15.6, "from_the_nearest_Ru_site_A": 0.08, "Bader_charge_e": -0.63}, "emptiest_Ru_site_before_it_was_emptied": {"height_A": -1.08, "neighbours_A": {"Ru": [2.64, 2.65, 2.68, 2.68, 2.7, 2.7, 2.72, 2.74, 2.8], "Ti": [2.68, 2.7, 3.03]}, "next_atom_beyond_those_A": 3.63, "Voronoi_volume_A3": 14.2}, "nearest_atom_to_that_site_now_A": 2.61, "As_to_that_A": 2.7, "over_the_lowest_form_eV": {"r²SCAN": 1.0}}, {"form": "E", "As": {"height_A": -1.1, "neighbours_A": {"Ru": [2.62, 2.65, 2.69, 2.7, 2.71, 2.77, 2.8, 3.01], "Ti": [2.69, 2.76, 2.97]}, "next_atom_beyond_those_A": 3.64, "Voronoi_volume_A3": 15.9, "from_the_nearest_Ru_site_A": 0.1, "Bader_charge_e": -0.65}, "emptiest_Ru_site_before_it_was_emptied": {"height_A": -1.08, "neighbours_A": {"Ru": [2.64, 2.65, 2.68, 2.68, 2.7, 2.7, 2.72, 2.74, 2.8], "Ti": [2.68, 2.7, 3.03]}, "next_atom_beyond_those_A": 3.63, "Voronoi_volume_A3": 14.2}, "nearest_atom_to_that_site_now_A": 2.62, "As_to_that_A": 2.62, "over_the_lowest_form_eV": {"r²SCAN": 1.11}}], "lowest_form_over_the_lowest_state_of_As_here_eV": {"r²SCAN": 1.23, "PBEsol": 1.38, "RPBE": 1.17}, "main_hops": [{"hop": 1, "between_forms": ["D", "E"], "atoms_that_move_A": [["As", 2.62]], "As_at_the_top": {"height_A": -1.06, "neighbours_A": {"Ru": [2.36, 2.43, 2.56], "Ti": [2.51]}, "next_atom_beyond_those_A": 2.85, "Voronoi_volume_A3": 18.0, "Bader_charge_e": -0.45}, "top_over_its_two_ends_eV": {"r²SCAN": [0.68, 0.56]}, "top_over_the_lowest_form_eV": {"r²SCAN": 1.67}}, {"hop": 2, "between_forms": ["C", "E"], "atoms_that_move_A": [["Ru", 2.74]], "Ru_at_the_top": {"height_A": -0.9, "neighbours_A": {"As": [2.44], "Ti": [2.55, 2.59, 2.78], "Ru": [2.58, 2.59, 3.0, 3.07]}, "next_atom_beyond_those_A": 3.21, "Voronoi_volume_A3": 17.6, "Bader_charge_e": -0.65}, "top_over_its_two_ends_eV": {"r²SCAN": [1.7, 1.26]}, "top_over_the_lowest_form_eV": {"r²SCAN": 2.36}}], "lowest_route_along_[2-1-10]": {"hops_in_a_repeat": 21, "repeat_A": {"[2-1-10]": 5.41, "[01-10]": 9.37}, "highest_hop": 2, "migration_barrier_eV": {"r²SCAN": 2.36, "PBEsol": 2.4, "RPBE": 2.18}}, "lowest_route_along_[01-10]": {"hops_in_a_repeat": 21, "repeat_A": {"[2-1-10]": 5.41, "[01-10]": 9.37}, "highest_hop": 2, "migration_barrier_eV": {"r²SCAN": 2.36, "PBEsol": 2.4, "RPBE": 2.18}}}, {"defect": "As as an interstitial, or on a site beside an interstitial Ru atom", "not_calculated": "The learned potential put this defect's forms, and any routes that it found, over 1 eV above another's."}], "result": {"in the perfect crystal": {"carried_in_r²SCAN_by": "As in place of Ru, with one Ru vacancy", "activation_energy_eV": {"r²SCAN": 4.18, "PBEsol": 4.48, "RPBE": 3.9}}, "along [2-1-10]": {"carried_in_r²SCAN_by": "As in place of Ru, with one Ru vacancy", "activation_energy_eV": {"r²SCAN": 3.59, "PBEsol": 3.78, "RPBE": 3.35}}, "along [01-10]": {"carried_in_r²SCAN_by": "As in place of Ru, with one Ru vacancy", "activation_energy_eV": {"r²SCAN": 3.59, "PBEsol": 3.78, "RPBE": 3.35}}, "segregation_energy_eV_negative_if_bound": {"r²SCAN": -1.07, "PBEsol": -1.09, "RPBE": -1.0}, "easiest_top_over_the_lowest_state_in_the_perfect_crystal_eV": {"r²SCAN": 2.53, "PBEsol": 2.69, "RPBE": 2.35}, "easiest_direction_less_the_perfect_crystal_eV": {"r²SCAN": -0.58, "PBEsol": -0.7, "RPBE": -0.55}, "agreement": "The methods agree on the sign. In r²SCAN, PBEsol and RPBE the activation energy is lower along the interface. They span 0.15 eV, or 21% of the largest.", "with_the_segregation_energy_counted": {"about": "That difference plus the segregation energy is the change in the activation energy of the flux of As, while it's dilute and in equilibrium with the perfect crystal. A strongly bound one soon fills its sites, and then gains less.", "easiest_direction_less_the_perfect_crystal_eV": {"r²SCAN": -1.65, "PBEsol": -1.79, "RPBE": -1.55}, "agreement": "The methods agree on the sign. In r²SCAN, PBEsol and RPBE that flux has a lower activation energy along the interface. They span 0.24 eV, or 13% of the largest."}, "log10_rates": {"about": "The common logarithm of (kT/h) exp(−E/kT), per second, with that activation energy as E. The prefactor is assumed, and entropies and correlation are left out, so it may be off by a few powers of ten.", "at_100_C": {"easiest direction": {"r²SCAN": -35.6, "PBEsol": -38.2, "RPBE": -32.4, "spread": 5.8}, "perfect crystal": {"r²SCAN": -43.6, "PBEsol": -47.6, "RPBE": -39.8, "spread": 7.8}}, "at_400_C": {"easiest direction": {"r²SCAN": -13.7, "PBEsol": -15.2, "RPBE": -11.9, "spread": 3.3}, "perfect crystal": {"r²SCAN": -18.1, "PBEsol": -20.4, "RPBE": -16.1, "spread": 4.3}}}}, "structures": {"of": "As in place of Ru, with one Ru vacancy, at the interface, relaxed in r²SCAN", "cell_A": [[10.8172, 0.0, 0.0], [-5.4086, 9.368, 0.0], [5.4086, -3.1227, 22.3658]], "interface_at_z_A": 11.18, "symbols": "N N N N N N N N N N N N N Ti Ti Ti Ti Ti Ti Ti Ti Ti Ti Ti Ti Ti Ru Ru Ru Ru Ru Ru Ru Ru Ru Ru Ru Ru Ru Ru Ru Ru Ti Ti Ti Ti Ti Ti Ti Ti Ti Ti Ti Ti Ti N N N N N N N N N N N N N Ti Ti Ti Ti Ti Ti Ti Ti Ti Ti Ti Ti Ti N N N N N N N N N N N N N Ti Ti Ti Ti Ti Ti Ti Ti Ti Ti Ti Ti Ti Ru Ru Ru Ru Ru Ru Ru Ru Ru Ru Ru Ru Ru Ru Ru Ru Ru Ru Ru Ru Ru Ru Ru Ru Ru Ru Ru Ru Ru Ru Ru Ru Ru Ru Ru Ru Ru Ru Ru Ru Ru Ru Ru Ru Ru Ru Ru Ru Ru Ru Ru Ru Ru Ru Ru Ru Ru Ru Ru Ru Ru Ru Ru Ru Ru Ru Ru Ru Ru Ru Ru Ru Ru Ru Ru Ru Ru Ru As", "lowest_form_A": [[9.99, 3.34, 18.35], [12.06, 1.21, 18.32], [2.09, 4.08, 18.36], [14.12, -0.96, 18.36], [4.12, 1.94, 18.35], [5.0, 4.84, 18.37], [0.02, 6.22, 18.4], [6.19, -0.24, 18.4], [7.04, 2.65, 18.37], [7.91, 5.51, 18.37], [8.33, -2.35, 18.4], [9.15, 0.51, 18.36], [11.24, -1.65, 18.35], [8.7, 2.21, 19.55], [10.82, 0.04, 19.5], [11.66, 2.86, 19.5], [12.87, -2.19, 19.55], [2.87, 0.72, 19.5], [3.78, 3.61, 19.55], [9.57, 5.0, 19.54], [4.91, -1.5, 19.53], [5.77, 1.47, 19.54], [6.65, 4.33, 19.54], [1.76, 5.74, 19.53], [7.88, -0.61, 19.53], [4.61, 6.52, 19.54], [1.18, 5.91, 21.86], [5.34, -1.08, 21.86], [3.97, 1.2, 21.75], [2.53, 3.52, 21.76], [3.86, 5.81, 21.76], [8.02, -1.2, 21.86], [6.76, 1.18, 21.76], [5.32, 3.51, 21.74], [6.6, 5.89, 21.74], [10.68, -1.15, 21.75], [9.41, 1.17, 21.76], [8.02, 3.59, 21.74], [9.32, 6.0, 21.76], [13.42, -1.06, 21.76], [12.06, 1.21, 21.77], [10.7, 3.58, 21.75], [7.54, 7.21, 12.29], [9.54, 5.05, 12.26], [5.03, -1.44, 12.33], [0.79, 2.94, 12.12], [1.66, 5.79, 12.31], [7.91, -0.75, 12.34], [3.01, 0.78, 12.32], [3.77, 3.67, 12.3], [4.61, 6.46, 12.3], [10.86, -0.08, 12.25], [5.86, 1.48, 12.3], [6.66, 4.34, 12.31], [8.7, 2.16, 12.3], [-1.63, 6.72, 13.48], [0.41, 4.54, 13.42], [1.26, 7.45, 13.51], [2.49, 2.44, 13.4], [3.33, 5.32, 13.49], [9.59, -1.2, 13.46], [4.61, 0.25, 13.49], [5.41, 3.15, 13.47], [6.28, 6.02, 13.47], [12.52, -0.46, 13.44], [7.48, 0.95, 13.5], [8.32, 3.83, 13.47], [10.42, 1.67, 13.37], [7.93, 5.52, 14.68], [10.01, 3.35, 14.63], [0.01, 6.23, 14.67], [12.07, 1.22, 14.6], [2.08, 4.08, 14.64], [2.92, 6.98, 14.69], [3.34, -0.96, 14.67], [4.17, 1.94, 14.68], [5.0, 4.83, 14.68], [11.25, -1.66, 14.66], [6.24, -0.24, 14.69], [7.06, 2.64, 14.69], [9.17, 0.49, 14.65], [9.58, 5.03, 15.91], [11.65, 2.89, 15.88], [1.67, 5.77, 15.92], [2.91, 0.73, 15.89], [3.74, 3.62, 15.91], [4.59, 6.5, 15.92], [5.0, -1.45, 15.93], [5.82, 1.45, 15.93], [6.66, 4.33, 15.92], [12.91, -2.16, 15.91], [7.91, -0.71, 15.93], [8.74, 2.16, 15.9], [10.83, 0.02, 15.88], [8.32, 3.83, 17.15], [10.4, 1.68, 17.14], [0.42, 4.57, 17.16], [12.49, -0.47, 17.15], [2.48, 2.42, 17.15], [3.33, 5.3, 17.16], [9.16, 6.72, 17.16], [4.57, 0.25, 17.17], [5.39, 3.14, 17.16], [6.25, 6.02, 17.16], [6.65, -1.92, 17.2], [7.48, 0.97, 17.16], [9.57, -1.19, 17.16], [10.67, 0.45, 1.6], [9.35, 2.78, 1.55], [8.0, 5.11, 1.53], [6.63, 7.45, 1.55], [2.58, 0.4, 1.59], [1.25, 2.78, 1.6], [-0.09, 5.11, 1.53], [-1.47, 7.43, 1.54], [5.27, 0.41, 1.54], [3.94, 2.76, 1.55], [2.6, 5.13, 1.54], [1.23, 7.46, 1.51], [7.96, 0.44, 1.53], [6.63, 2.77, 1.53], [5.29, 5.13, 1.53], [3.92, 7.48, 1.54], [9.31, -0.35, 3.65], [7.97, 1.99, 3.65], [6.63, 4.33, 3.66], [5.26, 6.67, 3.66], [1.21, -0.36, 3.68], [-0.14, 2.01, 3.68], [-1.48, 4.34, 3.66], [-2.84, 6.66, 3.65], [3.93, -0.37, 3.66], [2.59, 1.99, 3.68], [1.24, 4.35, 3.66], [-0.12, 6.67, 3.65], [6.62, -0.36, 3.65], [5.28, 1.98, 3.66], [3.93, 4.34, 3.67], [2.57, 6.68, 3.65], [7.97, 0.44, 5.82], [6.63, 2.77, 5.84], [5.26, 5.11, 5.84], [3.91, 7.45, 5.82], [10.66, 0.43, 5.8], [9.31, 2.79, 5.79], [7.97, 5.12, 5.83], [6.6, 7.44, 5.81], [2.57, 0.43, 5.8], [1.22, 2.79, 5.79], [-0.14, 5.12, 5.82], [-1.5, 7.45, 5.83], [5.27, 0.43, 5.84], [3.92, 2.76, 5.83], [2.56, 5.11, 5.83], [1.21, 7.46, 5.83], [9.32, -0.36, 7.92], [7.99, 2.0, 7.95], [6.61, 4.33, 7.96], [5.23, 6.65, 7.95], [12.0, -0.37, 7.86], [10.68, 2.06, 7.85], [9.31, 4.36, 7.95], [7.93, 6.69, 7.93], [3.89, -0.34, 7.93], [2.52, 2.0, 7.93], [1.2, 4.3, 7.94], [-0.17, 6.7, 7.94], [6.63, -0.34, 7.94], [5.28, 1.99, 7.95], [3.9, 4.29, 7.96], [2.54, 6.67, 7.93], [7.99, 0.44, 10.12], [6.67, 2.76, 10.11], [5.22, 5.04, 10.1], [3.8, 7.38, 10.1], [9.39, 2.89, 10.11], [7.92, 5.19, 10.09], [6.5, 7.43, 10.09], [2.46, 0.4, 10.03], [-0.1, 5.18, 10.06], [-1.55, 7.48, 10.07], [5.26, 0.36, 10.07], [3.9, 2.66, 10.09], [2.54, 5.08, 10.07], [1.2, 7.48, 10.06], [10.68, 0.69, 9.88]], "top_of_the_easiest_route_A": [[9.99, 3.34, 18.35], [12.06, 1.21, 18.32], [2.09, 4.08, 18.36], [14.12, -0.96, 18.36], [4.12, 1.94, 18.35], [5.0, 4.84, 18.37], [0.02, 6.22, 18.4], [6.19, -0.24, 18.4], [7.04, 2.65, 18.37], [7.91, 5.51, 18.37], [8.33, -2.35, 18.4], [9.15, 0.51, 18.36], [11.24, -1.65, 18.35], [8.7, 2.21, 19.55], [10.82, 0.04, 19.5], [11.66, 2.86, 19.5], [12.87, -2.19, 19.55], [2.87, 0.72, 19.5], [3.78, 3.61, 19.55], [9.57, 5.0, 19.54], [4.91, -1.5, 19.53], [5.77, 1.47, 19.54], [6.65, 4.33, 19.54], [1.76, 5.74, 19.53], [7.88, -0.61, 19.53], [4.61, 6.52, 19.54], [1.18, 5.91, 21.86], [5.34, -1.08, 21.86], [3.97, 1.2, 21.75], [2.53, 3.52, 21.76], [3.86, 5.81, 21.76], [8.02, -1.2, 21.86], [6.76, 1.18, 21.76], [5.32, 3.51, 21.74], [6.6, 5.89, 21.74], [10.68, -1.15, 21.75], [9.41, 1.17, 21.76], [8.02, 3.59, 21.74], [9.32, 6.0, 21.76], [13.42, -1.06, 21.76], [12.06, 1.21, 21.77], [10.7, 3.58, 21.75], [7.53, 7.26, 12.29], [9.54, 5.09, 12.32], [5.02, -1.42, 12.35], [0.78, 2.97, 12.31], [1.66, 5.82, 12.32], [7.89, -0.73, 12.33], [2.99, 0.83, 12.3], [3.73, 3.67, 12.32], [4.61, 6.48, 12.29], [10.84, -0.05, 12.3], [5.82, 1.44, 12.32], [6.65, 4.36, 12.25], [8.72, 2.18, 12.2], [-1.65, 6.76, 13.5], [0.4, 4.62, 13.49], [1.25, 7.47, 13.52], [2.47, 2.47, 13.45], [3.33, 5.34, 13.49], [9.58, -1.18, 13.47], [4.58, 0.27, 13.49], [5.41, 3.17, 13.44], [6.28, 6.03, 13.46], [12.52, -0.44, 13.44], [7.48, 0.98, 13.47], [8.32, 3.85, 13.48], [10.39, 1.69, 13.4], [7.92, 5.55, 14.67], [9.97, 3.38, 14.66], [0.01, 6.27, 14.69], [12.07, 1.24, 14.63], [2.08, 4.12, 14.68], [2.92, 7.01, 14.69], [3.34, -0.93, 14.67], [4.16, 1.96, 14.68], [5.01, 4.84, 14.66], [11.24, -1.65, 14.67], [6.23, -0.22, 14.69], [7.07, 2.67, 14.65], [9.15, 0.52, 14.64], [9.57, 5.05, 15.92], [11.64, 2.9, 15.9], [1.67, 5.79, 15.94], [2.91, 0.75, 15.9], [3.74, 3.64, 15.91], [4.59, 6.51, 15.92], [4.99, -1.42, 15.94], [5.82, 1.47, 15.92], [6.66, 4.34, 15.91], [12.9, -2.15, 15.91], [7.9, -0.7, 15.93], [8.72, 2.18, 15.9], [10.81, 0.02, 15.89], [8.32, 3.84, 17.15], [10.39, 1.68, 17.15], [0.41, 4.57, 17.17], [12.49, -0.46, 17.15], [2.48, 2.42, 17.15], [3.33, 5.31, 17.16], [9.15, 6.73, 17.17], [4.57, 0.25, 17.17], [5.39, 3.14, 17.16], [6.25, 6.03, 17.16], [6.65, -1.91, 17.2], [7.47, 0.98, 17.16], [9.56, -1.18, 17.17], [10.68, 0.43, 1.58], [9.35, 2.77, 1.56], [8.01, 5.09, 1.53], [6.63, 7.44, 1.55], [2.59, 0.39, 1.58], [1.26, 2.77, 1.58], [-0.08, 5.1, 1.53], [-1.46, 7.41, 1.53], [5.28, 0.39, 1.53], [3.95, 2.75, 1.55], [2.61, 5.12, 1.54], [1.24, 7.44, 1.51], [7.97, 0.42, 1.53], [6.64, 2.75, 1.52], [5.3, 5.11, 1.52], [3.93, 7.47, 1.54], [9.33, -0.38, 3.66], [7.99, 1.97, 3.65], [6.64, 4.31, 3.65], [5.28, 6.65, 3.66], [1.22, -0.39, 3.67], [-0.12, 1.98, 3.67], [-1.46, 4.32, 3.65], [-2.82, 6.64, 3.64], [3.95, -0.4, 3.65], [2.6, 1.96, 3.67], [1.26, 4.32, 3.66], [-0.11, 6.65, 3.65], [6.64, -0.38, 3.65], [5.3, 1.95, 3.65], [3.95, 4.31, 3.65], [2.58, 6.66, 3.66], [7.98, 0.41, 5.82], [6.64, 2.74, 5.82], [5.3, 5.07, 5.82], [3.93, 7.42, 5.83], [10.68, 0.4, 5.8], [9.35, 2.75, 5.8], [7.99, 5.08, 5.82], [6.63, 7.4, 5.82], [2.59, 0.38, 5.79], [1.24, 2.74, 5.8], [-0.1, 5.09, 5.79], [-1.48, 7.4, 5.83], [5.29, 0.38, 5.81], [3.95, 2.74, 5.8], [2.6, 5.07, 5.83], [1.23, 7.43, 5.83], [9.31, -0.38, 7.92], [8.02, 2.0, 7.88], [6.7, 4.3, 7.96], [5.27, 6.62, 7.95], [12.02, -0.4, 7.87], [10.68, 1.98, 7.88], [9.35, 4.3, 7.87], [7.95, 6.61, 7.93], [3.92, -0.42, 7.9], [2.6, 1.92, 7.87], [1.25, 4.26, 7.93], [-0.13, 6.62, 7.95], [6.63, -0.39, 7.94], [5.28, 1.91, 7.89], [3.96, 4.26, 7.94], [2.58, 6.61, 7.94], [7.97, 0.45, 10.12], [5.27, 5.06, 10.14], [3.84, 7.46, 10.09], [10.65, 0.43, 9.95], [8.54, 3.86, 10.28], [6.46, 7.52, 10.09], [2.54, 0.29, 9.98], [1.28, 2.66, 10.0], [-0.0, 5.09, 10.06], [-1.53, 7.35, 10.09], [5.19, 0.2, 10.12], [3.9, 2.62, 10.09], [2.61, 4.97, 10.11], [1.19, 7.42, 10.06], [6.45, 2.63, 10.04]]}, "run_times": ["search for forms and paths on the learned potential PET-MAD, 19 runs (95 to 187 atoms): 3 to 3,051 s each on 8 vCPUs (AMD EPYC, Intel Xeon).", "search for forms and paths on the learned potential PET-MAD, 2 runs (186 to 188 atoms): 2,598 to 4,762 s each on 16 vCPUs (AMD EPYC, Intel Xeon).", "force constants on the learned potential PET-MAD, from which DFT's optimiser starts, 12 runs (186 to 187 atoms): 79 to 315 s each on 8 vCPUs (AMD EPYC, Intel Xeon).", "r²SCAN relaxations of forms, paths and saddles in the DFT code, 16 runs (186 to 187 atoms): 16 to 147 s each on one H100.", "r²SCAN single point, with a search for lower electronic states, in the DFT code, 8 runs (186 to 187 atoms): 77 to 103 s each on one H100.", "PBEsol stresses of the perfect crystal, for its lattice, in the DFT code (2 atoms): 13 s on 16 vCPUs (AMD EPYC).", "PBEsol single point, with a search for lower electronic states, in the DFT code, 4 runs (186 to 187 atoms): 44 to 46 s each on one H100.", "RPBE stresses of the perfect crystal, for its lattice, in the DFT code (2 atoms): 13 s on 16 vCPUs (AMD EPYC).", "RPBE single point, with a search for lower electronic states, in the DFT code, 4 runs (186 to 187 atoms): 45 to 55 s each on one H100.", "r²SCAN single point, with a search for lower electronic states, in the DFT code (187 atoms): 119 s on one H200.", "PBEsol single point, with a search for lower electronic states, in the DFT code (187 atoms): 71 s on one H200.", "RPBE single point, with a search for lower electronic states, in the DFT code (187 atoms): 74 s on one H200.", "r²SCAN relaxations of forms, paths and saddles in the DFT code, 7 runs (95 to 96 atoms): 192 to 842 s each on 8 vCPUs (AMD EPYC 9755).", "r²SCAN single point, with a search for lower electronic states, in the DFT code, 5 runs (95 to 96 atoms): 584 to 1,382 s each on 8 vCPUs (AMD EPYC, AMD EPYC 9755).", "PBEsol single point, with a search for lower electronic states, in the DFT code, 4 runs (95 to 96 atoms): 355 to 1,124 s each on 8 vCPUs (AMD EPYC, AMD EPYC 9755).", "RPBE single point, with a search for lower electronic states, in the DFT code, 4 runs (95 to 96 atoms): 338 to 773 s each on 8 vCPUs (AMD EPYC, AMD EPYC 9755)."]}